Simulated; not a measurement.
{"formula": "SrRhF6", "space_group": "R-3", "property": "band gap", "method": {"name": "HSE06, without phonons or spin–orbit coupling", "program": "dft", "known_error": "In our one test on a magnet of a 4d or 5d metal HSE06's gap was about 2 eV wider than the measured one, and in 44 magnetic insulators of 3d metals it missed by 0.7 eV on average."}, "notes": ["The least direct gap is taken within one spin.", "An atomic sphere holds only a third to three quarters of a 4d or 5d ion's spin.", "Coordinates of k are in the reciprocal axes of the conventional cell.", "The remaining notes are on the crystal's structure and ground state.", "r²SCAN can choose the wrong magnetic order, or give one to a crystal that really has none."], "caution": "The crystal's structure or ground state is in some doubt; see the notes after the results.", "structure": {"cell": {"a": 7.134, "c": 6.938}, "sites": [["Sr", "3a", 0, 0, 0], ["Rh", "3b", 0, 0, 0.5], ["F", "18f", 0.0708, 0.2361, 0.6723]], "relaxed_in": "r²SCAN", "starting_structure": "a guess, made by putting other elements into another crystal's structure, and relaxing or resizing it with learned potentials"}, "values": {"band_gap_eV": 2.28, "gap_type": "indirect", "least_direct_gap_eV": 2.32, "least_direct_gap_at": "zone-boundary point k = (0.5, 0.5, 0)", "sizes_of_the_largest_moments_within_atomic_spheres_μB": {"Rh": 0.62}}, "ground_state": {"method": "r²SCAN", "program": "dft", "energy_above_hull_meV_per_atom": 0, "band_gap_eV": 0.49, "magnetic_order": "ferromagnetic", "kind_of_order_is_decided_in_this_method": false}, "notes_on_the_results": {"notes": ["Both edges belong to the minority spin.", "The remaining notes are on the crystal's structure and ground state.", "The magnetic order is undecided, since the lowest states are too close to rank with confidence.", "A distortion to a lower symmetry strains the crystal by up to 2.6% and shifts atoms by up to 0.02 Å, which is averaged out in the structure that is given.", "The ground state leaves out spin–orbit coupling, which is strong on Rh, and can change or remove the moments, and with them the order and any gap."]}, "run_times": {"this_property": ["HSE06 single point with band energies (8 atoms, 75 k-points, bands at 10 k-points, spin-polarised): 14 s on 16 vCPUs (AMD EPYC)."]}}